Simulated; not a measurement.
{"formula": "Sc2Si", "space_group": "P4/nmm", "property": "optical response and colour of a metal", "method": {"name": "r²SCAN", "program": "dft", "known_error": "In our tests on 21 metals, its reflectance near 633 nm missed the measured one by 4 percentage points in the median, but by 19 to 28 in copper, TiN and AuAl₂, and in an earlier test by 38 in VN."}, "notes": ["The spectrum is that of independent particles, without local fields or spin–orbit coupling. The free electrons' damping isn't calculated, but taken as 0.1 eV. The transitions between bands are smeared by 0.1 eV, and their lifetimes, which would smooth peaks and dips, are left out.", "A reflectance is a flat surface's at normal incidence, and the colour is that of its mirror reflection in daylight. They and ε are means over polarisations. The film is free-standing and has that mean ε, and the sunlight is AM1.5G. The sphere is far smaller than the wavelength, and a value for a range is a mean over photon energy.", "The lowest plasmon is taken as the first energy at which ε₁ rises through zero with an ε₂ under 2, or under 5 if that zero is sharp. The strongest peak of energy loss can lie far higher. Over 8 eV ε₁ often grazes zero, so the plasmon can be many eV wide, and another zero could have counted. Its energy hasn't been tested against measurement."], "values": {"unscreened_plasma_energy_of_free_electrons_eV": 2.29, "polarisation_of_plasmon_and_onset": "none, as they are those of the mean ε", "lowest_plasmon_eV": 15.09, "interband_onset_eV": null, "reflectance_percent": {"450 nm": 51, "550 nm": 53, "633 nm": 53, "650 nm": 51}, "permittivity_at_633_nm": {"ε1": 9.2, "ε2": 24}, "interband_ε2": {"0.5 eV": 25, "0.75 eV": 24, "1 eV": 15, "1.25 eV": 15, "1.5 eV": 19, "2 eV": 25, "3 eV": 10, "5 eV": 9.0}, "colour_CIELAB": {"L*": 78, "a*": 0, "b*": 2, "C*": 2}, "sunlight_absorbed_by_an_opaque_piece_percent": 51, "daylight_through_a_10_nm_film_percent": 22, "width_of_hyperbolic_range_eV": 0.0, "absorption_of_a_small_sphere_in_water_um2_per_um3": {"400 to 700 nm": 16, "700 to 1350 nm": 4.5}, "mean_interband_ε2_from_800_to_2500_nm": 19}, "structure": {"origin_choice": 2, "cell": {"a": 4.055, "c": 7.406}, "sites": [["Sc", "2a", 0.75, 0.25, 0], ["Sc", "2c", 0.25, 0.25, 0.3537], ["Si", "2c", 0.25, 0.25, 0.7301]], "relaxed_in": "r²SCAN", "starting_structure": "a calculated one from the Alexandria database"}, "ground_state": {"method": "r²SCAN", "program": "dft", "energy_above_hull_meV_per_atom": 67, "magnetic_order": "none"}, "notes_on_the_results": {"notes": ["The free electrons' plasma energy is 2.29 eV (2.3 across c and 2.2 along c). The mean ε₁ first rises through zero at 0.39 eV, but with an ε₂ of 31 that is too damped to count as a plasmon. The lowest zero that is sharp, or has little loss, is the plasmon at 15.09 eV. By axis, the lowest plasmons are: none under 8 eV (a zero at 0.43 eV is too damped) across c and 3.80 eV (a zero at 0.36 eV is too damped) along c.", "Up to 8 eV, the mean ε₂ of the transitions between bands has local peaks of 25 at 2.0 eV, 9.4 at 5.2 eV and 9.5 at 6.3 eV. It is already over 1 at 0.3 eV, the lowest energy that is looked at, so no onset is given. A clear window, in which it stays under 1 just above the plasmon, is looked for only where the plasmon lies under 5 eV.", "At 633 nm, depending on the polarisation, it reflects 51% across c and 57% along c, a contrast of 6 points.", "Between 0.5 and 5 eV, a small sphere of it in water absorbs with its most prominent peak at 3.66 eV, where its cross-section for each volume is 55 μm² per μm³ and ε is −1.7 + 4.1i for the polarisation that absorbs most. The sphere's plasmon needs ε₁ near −3.5 and a small ε₂.", "From 5.25 eV to 6.28 eV, ε₁ is negative for one polarisation and positive for another, and that is the widest of several such stretches. But to count as hyperbolic it has to be larger in size than ε₂ in both, and no such range is 0.05 eV wide. Within that stretch it comes nearest at 5.80 eV, where ε is −3.1 + 7.7i across c and 5.2 + 6.3i along c."]}, "run_times": {"this_property": ["r²SCAN single point with independent-particle optics (6 atoms, 486 k-points, 84 bands, k·p interpolation between the k-points): 53 s on 4 vCPUs (AMD EPYC)."]}}